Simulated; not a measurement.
{"formula": "K2Ca2Ge2O7", "space_group": "P-31m", "property": "band gap", "method": {"name": "HSE06, without phonons or spin–orbit coupling, but for the values that name the coupling", "program": "dft", "known_error": "In our tests on crystals other than halides to which it gave 4 to 6 eV, HSE06 missed 14 measured band gaps by 0.4 eV on average, nearly always too narrow, and 28 edges of absorption by as much, either way."}, "structure": {"cell": {"a": 5.544, "c": 7.075}, "sites": [["K", "2c", "1/3", "2/3", 0], ["Ca", "2d", "1/3", "2/3", 0.5], ["Ge", "2e", 0, 0, 0.2528], ["O", "1a", 0, 0, 0], ["O", "6k", 0.308, 0, 0.3084]], "relaxed_in": "r²SCAN", "starting_structure": "a calculated one, made by putting other elements into a structure from the Materials Project or the Crystallography Open Database and relaxing it with the learned potential PET-OMat"}, "values": {"band_gap_eV": 5.62, "gap_type": "indirect", "valence_top_at": "L", "conduction_bottom_at": "Γ", "least_direct_gap_eV": 5.69, "least_direct_gap_at": "Γ", "band_gap_with_spin_orbit_eV": 5.62}, "ground_state": {"method": "r²SCAN", "program": "dft", "energy_above_hull_meV_per_atom": 2, "band_gap_eV": 4.55, "magnetic_order": "none"}, "notes_on_the_results": {"notes": ["Spin–orbit coupling doesn't change the gap in r²SCAN on this structure, and so is taken not to change HSE06's."]}, "run_times": {"this_property": ["HSE06 single point with band energies (13 atoms, 48 k-points, bands at 3 k-points): 12 s on 16 vCPUs (AMD EPYC).", "r²SCAN+SOC single point with band energies (13 atoms, 4×4×4 k-mesh, with a search for the band edges over many further k-points): 8 s on 16 vCPUs (Intel Xeon).", "Together these used 5.3 vCPU-minutes.", "Of these, the runs added for a study of the band edges with spin–orbit coupling (methods run: r²SCAN+SOC) used 2.1 vCPU-minutes.", "A calculation may also rest on runs that weren't added for it."]}}